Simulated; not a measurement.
{"formula": "La7GaBi2N2", "space_group": "I4/mmm", "property": "surface energy and work function", "of": {"face": "(1 0 3)", "termination": "half a plane of La, with Bi at 0.20 Å beneath it as cut"}, "method": {"name": "r²SCAN+rVV10 on a slab", "program": "dft", "known_error": "In our r²SCAN tests, work functions were 0.2 eV too low on average and up to 0.7 (37 faces of 16 crystals), and five elements' mean surface energies within 21% of measurement; compounds' are untested."}, "notes": ["The surface stress is rough: in our test on one face of a metal, it went from 0.8 to 1.9 N/m with the mesh and the thickness.", "The cut leaves half of one plane on each side, and a face that ends in a whole plane can have very different values.", "The slab is bare and stoichiometric. A learned potential (PET-OMat) chose its cut and starting positions, from which r²SCAN+rVV10 relaxed it. A reconstruction may have been missed, and no other thickness was tried.", "The values leave out spin–orbit coupling."], "caution": "Some of these results are doubtful; see the notes after them.", "values": {"surface_energy_J_per_m2": 1.11, "work_function_eV": 3.01, "tensile_surface_stress_averaged_over_directions_N_per_m": 0.8, "outer_atoms_move_out_from_slab_middle_A": {"La": -0.22}}, "structure": {"cell": {"a": 5.013, "c": 26.811}, "sites": [["La", "2a", 0, 0, 0], ["La", "4e", 0, 0, 0.1909], ["La", "8g", 0, 0.5, 0.0881], ["Ga", "2b", 0, 0, 0.5], ["Bi", "4e", 0, 0, 0.3182], ["N", "4e", 0, 0, 0.0998]], "relaxed_in": "r²SCAN+rVV10", "starting_structure": "a calculated one from the Alexandria database", "slab": {"atoms": 72, "thickness_A": 13.1, "surface_cell": {"a": 10.03, "b": 15.57, "gamma": 99.3}}}, "ground_state": {"method": "r²SCAN+rVV10", "program": "dft", "energy_above_hull_meV_per_atom": 19, "magnetic_order": "none"}, "notes_on_the_results": {"notes": ["The cut breaks 13.0 La–Bi (3.55 Å), 13.0 La–La (3.44 to 3.73 Å), 5.2 La–Ga (3.44 to 3.55 Å) and 3.9 La–N (2.53 to 2.68 Å) bonds per nm², for the two new faces together.", "Another cut of this face gives 1.06 J/m², as the mean of its two sides.", "Another cut of this face, which the learned potential puts about as low or lower, wasn't calculated to the end or failed a check."]}, "run_times": {"this_property": ["The learned potential PET-OMat, first guess at the structure, which DFT may not use (12 atoms): 12 s on 4 vCPUs (AMD EPYC).", "The learned potential PET-OMat, screening and relaxations of candidate slabs, 4 runs: from 67 s (at most 96 atoms, 1 face) to 5.0 min (at most 96 atoms, 13 faces) on 16 vCPUs, summing to 10 min.", "r²SCAN+rVV10 relaxation in a fixed cell, 6 runs (cell with vacuum): from 16 s (12 atoms, 64 k-points, 4 steps) to 6.9 min (72 atoms, 12 k-points, 7 steps) on 16 vCPUs, summing to 25 min.", "r²SCAN+rVV10 single point (12 atoms, 121 k-points, cell with vacuum): 40 s on 4 vCPUs (Intel Xeon).", "r²SCAN+rVV10 single point, 10 runs: from 21 s (12 atoms, 605 k-points) to 9.6 min (72 atoms, 24 k-points, cell with vacuum) on 16 vCPUs, summing to 38 min.", "Together these used 20 vCPU-hours.", "These runs were for 6 cuts of its faces together."]}}